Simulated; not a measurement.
{"formula": "Sr6Y2Ga4O15", "space_group": "C2", "property": "point defect", "of": {"defect": "Zr on Y's site"}, "method": {"name": "r²SCAN supercell at one k-point, searched from several starting structures in PBEsol, corrected for its size, and set against HSE06's band edges", "program": "VASP 6.6.1, with our DFT code for the band edges and the permittivity, and pydefect 0.10.1 for the correction"}, "notes": ["Charges from +1 to −1 were calculated, in a supercell of 81 atoms whose images lie 9.7 Å apart. There, at one mean-value k-point, away from Γ, VASP relaxed twelve defect structures with PBEsol, and then, with r²SCAN, the best at each charge that the defect held. A relaxation stops, often at its first step in the second functional, once it is predicted to gain under 4 meV more in the first or 8 meV in the second, and that gain is counted. One that runs out of steps may have up to 50 meV left. The size correction (after Kumagai and Oba) uses a static permittivity of 14 to 26 by axis.", "Where Zr has a partly filled d or f shell, its levels are less sure, since r²SCAN misplaces such a shell.", "Each charge's spin was chosen at a k-point that splits degenerate levels, and in PBEsol unless another came close there, so a higher one may be the true one. Only the nearest neighbours are listed, so longer bonds may be left out. HSE06 often makes so wide a gap too narrow, by a few tenths of an eV or, in the widest, by over 2 eV, so levels may lie further from one edge or both than is given, and one just inside the true gap may be missed. The edges' error also passes into the formation energies of charged states, and of those with a shallow or localised carrier.", "The remaining notes are on the crystal's structure and ground state.", "The gap in r²SCAN is typically 20 to 30% too narrow, by our tests."], "caution": "Some of these results are doubtful; see the notes after them.", "values": {"host_band_gap_eV": 5.23, "stable_charges": [1, -1], "further_charges_may_be_stable": true, "transition_levels": [{"charges": "+1/-1", "above_valence_band_eV": 4.28, "below_conduction_band_eV": 0.95}], "formation_energy_with_fermi_level_at_valence_band_top_eV": {"+1": -3.0, "-1": 5.57}, "formation_energy_with_fermi_level_in_mid_gap_eV": -0.38, "growth_for_these_energies": {"favours_the_defect": "most", "chemical_potentials_from_elements_at_0_K_eV": {"Zr": -4.44, "Y": -4.13}, "in_equilibrium_with": ["solid Sr₄Ga₂O₇ (structure by analogy)", "solid Sr₂Ga₂O₅ from the Materials Project", "solid SrGa₄ from the Materials Project", "solid SrZrO₃ from the Materials Project"]}}, "structure": {"cell": {"a": 17.705, "b": 5.808, "c": 7.825, "beta": 90.61}, "sites": [["Sr", "2a", 0, 0, 0], ["Sr", "2b", 0, 0.9406, 0.5], ["Sr", "4c", 0.1581, 0.5839, 0.97], ["Sr", "4c", 0.1764, 0.562, 0.503], ["Y", "4c", 0.1569, 0.0553, 0.2458], ["Ga", "4c", 0.0124, 0.51, 0.2348], ["Ga", "4c", 0.1898, 0.0695, 0.7585], ["O", "2a", 0, 0.5402, 0], ["O", "4c", 0.0404, 0.2116, 0.2696], ["O", "4c", 0.0738, 0.6372, 0.6862], ["O", "4c", 0.0919, 0.718, 0.2659], ["O", "4c", 0.1356, 0.0378, 0.9558], ["O", "4c", 0.1631, 0.0563, 0.5302], ["O", "4c", 0.2331, 0.3515, 0.2222], ["O", "4c", 0.2378, 0.3517, 0.7705]], "relaxed_in": "r²SCAN", "starting_structure": "a guess, made by putting other elements into another crystal's structure, and relaxing or resizing it with learned potentials"}, "ground_state": {"method": "r²SCAN", "program": "our DFT code", "energy_above_hull_meV_per_atom": 0, "magnetic_order": "none"}, "notes_on_the_results": {"notes": ["Aligned by the mean electrostatic potential, HSE06's valence-band top lies 0.77 eV below r²SCAN's, and its conduction-band bottom 0.23 eV above r²SCAN's, whose gap is 4.23 eV with the supercell's settings. Unless it is said below, a deep level stays put while those edges move, so its depth changes by that edge's shift.", "The level (+1/−1) takes more than one electron at once, but there the charge 0 lies 0.01 eV higher with its electron self-trapped (and its self-interaction taken out), so near that a negative U isn't shown.", "At a charge of +1, it has 6 O at 2.08 to 2.18 Å, where Y had 6 O at 2.20 to 2.30 Å. At a charge of −1, it has 6 O at 2.01 to 2.19 Å, where Y had 6 O at 2.20 to 2.30 Å, and one O atom has moved 1.3 Å off its site.", "The following capture's numbers are only for information, and aren't settled, since one of its two states is never stable. At a charge of 0 the defect can capture a hole from the valence-band top, which frees 4.29 eV. The atoms then move, by 7.5 amu^½ Å in mass-weighted distance, and give 1.94 eV to phonons, so the emission peaks at 2.36 eV. Of that relaxation, 0.38 eV is the correction for the cell's size, mostly for the ions' polarisation beyond it. The motion and its forces are only those within the cell. By the forces that set off that motion, the phonons' mean energy is 49 meV, and so the Huang–Rhys factor is 40. That makes the band 0.72 eV wide at half its height in the cold, and 0.84 eV at 300 K. The two states' parabolas cross 0.72 eV up, which is the classical barrier to capture without light. Any error in HSE06's gap passes into these energies. This capture is at the level (+1/0), 4.29 eV above the valence-band top and 0.94 eV below the conduction-band bottom. That isn't among the levels above, since the state at a charge of 0 misses being stable by 0.01 eV where it comes nearest. In that state the electron traps itself. 38% of its orbital is on one Ga, with 36% in all on three O nearby. The Ga's 4 bonds to O, of 1.85 to 1.88 Å, lengthen by between 0.07 and 0.18 Å. The Ga moves 0.35 Å relative to those neighbours.", "With the Fermi level at the valence-band top, the formation energy is 1.29 eV at a charge of 0. By these runs that charge is never stable.", "O₂ is taken as no richer than at 1000 K and 1 bar, and all else is at 0 K. With the Fermi level less than 3.00 eV above the valence-band top its energy is below zero, so it would form until it had pushed the Fermi level back."], "on_the_method": {"known_error": "Twenty donors' levels were 0.15 eV from measured ones on average, but the seven deeper than 0.1 eV were 0.4 off and the worst 1.4; formation energies were 0.5 eV off for Schottky and Frenkel pairs, nearly all in halides, and a like calculation of neutral oxygen vacancies was 0.8 eV off."}}, "run_times": {"this_property": ["Our DFT code, r²SCAN single point (27 atoms, 24 k-points): 29 s on 4 vCPUs (AMD EPYC).", "Our DFT code, HSE06 single point with band energies (27 atoms, 15 k-points, bands at 2 k-points): 1.8 min on 16 vCPUs (AMD EPYC).", "Our DFT code, r²SCAN single point with band energies (27 atoms, 50 k-points, bands at 4 k-points): 13 s on 16 vCPUs (AMD EPYC).", "Our DFT code, r²SCAN DFPT Γ-point phonons, permittivity and Born charges with their ground state (27 atoms, 24 k-points, further k-points of its own for the field's response): 2.1 min on 16 vCPUs (AMD EPYC).", "pydefect, finite-size charge corrections, 15 runs: 2 to 4 s each on 4 vCPUs (AMD EPYC), summing to 39 s.", "Its runs, timed or not, include those on the perfect crystal, and any on an element, but not those behind its hull of competing phases."]}}